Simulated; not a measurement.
{"stack_from_the_bottom_up": "CoSi(001) | one sheet of graphene | CoSi(001)", "subject": "The electrical resistance and the adhesion of a thin crystalline layer between two conductors, as at the floor of a via in a chip's wiring.", "series": ["Conductors on both sides of one sheet of graphene (what changes is the conductor, and with it the match of the lattices)", "Liners between two crystals of CoSi(001) (what changes is the liner, which is one sheet, a film of about 1 nm, or a few such films)"], "method": {"structure": "Plane-wave PAW r²SCAN+rVV10 in our DFT code, at 0 K, with a smooth cutoff centred on 510 eV and no spin–orbit coupling. The slab has 190 atoms and 77 Å², with vacuum beyond it and a dipole correction. Its crystals share one plane lattice, at which each bulk was relaxed along the normal. Each lead's outer planes keep that bulk's spacing, and the upper ones move as one block. The rest was relaxed with 12 k-points in the plane and 0.2 eV of Gaussian smearing, with spin. The candidate forms were ranked without spin, and only the lowest few were tried with it.", "search": "The learned potentials PET-MAD-XS and PET-MAD proposed forms, in 1,170 relaxations and short anneals. Those varied each crystal's translation and twin, and the number of each lead's atoms at its face (by whole formula units), which come from or go to its bulk. The first, independent searches ended 0.00 and 0.03 J/m² over PET-MAD's lowest, and others went on from their forms, so a lower one may well exist. r²SCAN+rVV10 relaxed 4 forms, and the lowest that kept both leads' crystals whole is given, whose start PET-MAD had put 0.01 J/m² over its own. The faces, their terminations and orientation, and the repeat were chosen, and not searched. The interfaces were kept sharp, so mixing and reaction weren't tried.", "resistance": "Landauer transmission at zero bias between two semi-infinite perfect crystals, from plane-wave PAW DFT in our DFT code, in r²SCAN, PBEsol and LDA, all on one structure. The junction's potential comes from a slab of 366 atoms, with about 15 Å or more of each crystal, k-points that span 38 Å or more, Fermi–Dirac occupations at 300 K and no search for lower electronic states. Each crystal's potential comes from a bulk run of its own. The plane waves fade out smoothly around 510 eV in r²SCAN, 390 eV in PBEsol and 510 eV in LDA. The conductance per area, G, is averaged over the electrons' energies at 300 K, with the atoms at rest, and is summed over 1,902 inequivalent k-points in r²SCAN, which the program refined. With G₁ and G₂ the perfect crystals' ballistic conductances, the specific resistance is 1/G − (1/G₁ + 1/G₂)/2, a formula that takes the arriving electrons' directions to be randomised. G is both spins' sum, as if they mixed freely in the crystals. 1 fΩ m² is 10⁻¹⁵ Ω m².", "adhesion": "The work of adhesion parts two materials. A bare lead is left with a perfect, pure face, for which any atoms come from or go to its bulk, and a film stays on its other side. Each half keeps the stack's plane lattice, and was shaken and relaxed by r²SCAN+rVV10, with no search for reconstructions. The energies are single points with 24 k-points and 0.15 eV of smearing, extrapolated to none, each with a search for lower electronic states, which tries other magnetic orders in r²SCAN+rVV10 only. rev-vdW-DF2 and vdW-DF-cx use r²SCAN+rVV10's structures, scaled evenly to their own mean volume of the two leads."}, "checks_and_errors": {"resistance": "This method missed its lab check. On sharp joins of 27 pairs of elemental metals, the main method differed from the resistances measured in cold, mostly sputtered multilayers by a factor of 1.8 on average, with 16 too high, and several off by over threefold. A magnet counted by a quarter of the sum of its two spins' resistances. Without the 4 pairs that mix most in those samples the mean factor was 1.6. Where two pairs' measurements differ by over 75%, it ordered them rightly 83% of the time. Through a layer of h-BN it was many orders of magnitude under the one measurement, whose transferred sheet may not have been in clean contact. We found no usable measurement for a conducting liner, a residue or a compound's join. As a second code, SIESTA with TBtrans repeated 88 of our smaller junctions in PBEsol, on the same structures and by the same formula. Of those, 53 had a liner or residue, and 81 were drawn at random. It gave no result on 2 more. It hadn't finished 2 more. Our DFT code's whole resistance differed from SIESTA's by a median 1.9%, and by at most 17%.", "adhesion": "Works of adhesion missed our lab check, on 12 similar pairs, nearly all with Cu. Clean cells at 0 K differed from the measurements, most of which were made hot, by 99% of their size on average (10 too high).", "our_tests_of_these_stacks": "In 12 stacks, longer leads with refined k-points moved the resistance by under 4%, but by 9% through graphene. In eight, denser k-points moved the work by under 1%. Relaxing 4 Å more of each lead moved the work by up to 3%, and the resistance by up to 4% in six joins and by 5, 9 and 21% through three crystalline films. In 11 such stacks drawn at random, a search of twice the effort from another seed found a form over 0.01 J/m² lower once, by 0.08 J/m². The match matters more: Mo(001) | TiN(001) | Mo(001) had about three times the resistance and twice the adhesion with Mo[100] along TiN[110], atom for atom, as with their cube axes aligned, at 8:9 cells. ", "limits": "The film has no vacancies or grain boundaries, and its atoms are at rest, so it lacks a real film's own resistivity, and its resistance needn't rise with its thickness. A real liner is often amorphous, off its formula or oxidised. A small repeat has no widely spaced misfit dislocations, and fixes the crystals' orientation and strain."}, "layers_in_r²SCAN+rVV10": {"lower CoSi": {"crystal": "B20", "surface_cells": 4, "principal_strains_in_the_plane_percent": [1.5, -0.4], "strain_along_the_normal_percent": -0.4}, "graphene": {"crystal": "graphene", "surface_cells": 15, "principal_strains_in_the_plane_percent": [0.4, -1.5], "height_from_its_lowest_atom_to_its_highest_A": 0.05, "mean_and_largest_distance_of_an_atom_from_its_crystal's_site_A": [0.01, 0.03], "least_angle_between_its_closest_rows_(zigzag_in_the_sheet)_and_those_of_the_crystal_below_deg": 7}, "upper CoSi": {"crystal": "B20", "surface_cells": 4, "principal_strains_in_the_plane_percent": [1.5, -0.4], "strain_along_the_normal_percent": -0.4, "least_angle_between_its_closest_rows_(zigzag_in_the_sheet)_and_those_of_the_crystal_below_deg": 7}, "atoms_added_to_the_lower_and_the_upper_lead's_perfect_face": [0, 0]}, "resistance": {"by_method": {"r²SCAN": {"specific_resistance_fOhm_m2": 817, "conductance_per_fOhm_m2": 0.001202, "perfect_crystal's_ballistic_conductance_per_fOhm_m2": 0.0682, "percent_of_channels_reflected": 98.2, "specific_resistance_by_spin_fOhm_m2": {"up": 1420, "down": 1710}, "program's_estimate_of_the_k_sum's_error_in_the_conductance_percent": 1.0}, "PBEsol": {"specific_resistance_fOhm_m2": 772, "conductance_per_fOhm_m2": 0.001274, "perfect_crystal's_ballistic_conductance_per_fOhm_m2": 0.0776, "percent_of_channels_reflected": 98.4, "specific_resistance_by_spin_fOhm_m2": {"up": 1600, "down": 1620}, "program's_estimate_of_the_k_sum's_error_in_the_conductance_percent": 1.0}}, "range_across_methods_as_percent_of_their_mean": 14.6, "what_it_adds_to_a_via_of_10_by_10_nm_in_r²SCAN_ohm": 8170, "spin": "r²SCAN's resistance is with spin, and with moments of up to 0.9 μB at or near the film. Without spin the same structure has 1040 fΩ m² (27% more), though that slab has about 15 Å of each crystal, k-points that span 57 Å and Fermi–Dirac occupations at 300 K. PBEsol and LDA lost those moments, which may be an artefact of r²SCAN, so the value without spin is the one to compare across methods.", "r²SCAN_without_spin": {"specific_resistance_fOhm_m2": 1040, "conductance_per_fOhm_m2": 0.0009495, "perfect_crystal's_ballistic_conductance_per_fOhm_m2": 0.0682, "percent_of_channels_reflected": 98.6, "program's_estimate_of_the_k_sum's_error_in_the_conductance_percent": 1.0, "doubts": ["Some of these results are doubtful; see the notes after them."], "notes_on_the_results": {"doubts": ["In r²SCAN: a crystal has few channels. "]}}}, "adhesion": {"lower CoSi | graphene": {"work_of_adhesion_J_m2": {"r²SCAN+rVV10": 0.46, "rev-vdW-DF2": 0.43, "vdW-DF-cx": 0.48}, "work_functions_of_the_parted_faces_in_r²SCAN+rVV10_eV": {"lower half": 4.71, "upper half": 4.12}}, "graphene | upper CoSi": {"work_of_adhesion_J_m2": {"r²SCAN+rVV10": 0.46, "rev-vdW-DF2": 0.43, "vdW-DF-cx": 0.48}, "work_functions_of_the_parted_faces_in_r²SCAN+rVV10_eV": {"lower half": 4.12, "upper half": 4.69}}}, "with_copper_for_comparison": {"Cu(111) | one sheet of graphene | Cu(111)": {"specific_resistance_fOhm_m2": {"r²SCAN": 21.9, "PBEsol": 17.9, "LAK": 26.0}, "work_of_adhesion_J_m2": {"r²SCAN+rVV10": 0.52, "rev-vdW-DF2": 0.4, "vdW-DF-cx": 0.48}}}, "bonds_and_charges_in_r²SCAN+rVV10": {"lower CoSi | graphene": {"spacing_of_the_two_first_layers_A": 3.25, "their_ranges_of_heights_A": [0.02, 0.05], "pairs_of_the_two_materials": {"Si-C": {"shortest_A": 3.26}, "Co-C": {"shortest_A": 3.23}}, "atoms_at_the_interface": {"lower CoSi": {"Co": {"atoms": 4, "mean_bader_charge_e": -0.39, "mean_hirshfeld_moment_muB": 0.01}, "Si": {"atoms": 4, "mean_bader_charge_e": 0.28, "mean_hirshfeld_moment_muB": 0.0}}, "graphene": {"C": {"atoms": 30, "mean_bader_charge_e": -0.01, "mean_hirshfeld_moment_muB": 0.0}}}}, "graphene | upper CoSi": {"spacing_of_the_two_first_layers_A": 3.25, "their_ranges_of_heights_A": [0.05, 0.03], "pairs_of_the_two_materials": {"C-Si": {"shortest_A": 3.26}, "C-Co": {"shortest_A": 3.27}}, "atoms_at_the_interface": {"graphene": {"C": {"atoms": 30, "mean_bader_charge_e": -0.01, "mean_hirshfeld_moment_muB": 0.0}}, "upper CoSi": {"Co": {"atoms": 4, "mean_bader_charge_e": -0.39, "mean_hirshfeld_moment_muB": 0.0}, "Si": {"atoms": 4, "mean_bader_charge_e": 0.28, "mean_hirshfeld_moment_muB": 0.0}}}}, "the leads' deeper relaxed planes": {"lower CoSi": {"Co": {"atoms": 16, "mean_bader_charge_e": -0.5, "mean_hirshfeld_moment_muB": 0.0}, "Si": {"atoms": 16, "mean_bader_charge_e": 0.52, "mean_hirshfeld_moment_muB": 0.0}}, "upper CoSi": {"Co": {"atoms": 16, "mean_bader_charge_e": -0.5, "mean_hirshfeld_moment_muB": 0.0}, "Si": {"atoms": 16, "mean_bader_charge_e": 0.52, "mean_hirshfeld_moment_muB": 0.0}}}, "net_bader_charge_e_per_nm2": {"lower CoSi": 0.1, "graphene": -0.2, "upper CoSi": 0.1}}, "notes": ["In r²SCAN, PBEsol and LDA: a crystal has few channels. ", "In r²SCAN and PBEsol: the program warned of uncompensated moments.", "In PBEsol and LDA: some or all of the moments that the run started with faded.", "The largest moment between the leads is 0.9 μB in r²SCAN, 0.0 μB in PBEsol and 0.0 μB in LDA.", "r²SCAN+rVV10 found moments of up to 1.1 μB in the stack, 1.1 μB in the lower half of cut 1, 1.1 μB in the upper half of cut 1, 1.1 μB in the lower half of cut 2 and 1.1 μB in the upper half of cut 2, counting the slab's far faces. The other methods' single points lost them, so those moments may be an artefact of r²SCAN+rVV10."], "structure": {"about": "The relaxed slab. Its first 32 atoms and its next 32 are perfect crystal, which the lower and the upper lead continue.", "cell_A": [[8.7998, 0.0, 0.0], [0.1702, 8.7965, 0.0], [0.0, 0.0, 39.0]], "atoms_A": [["Co", 3.158, 2.196, 9.587], ["Co", 3.243, 6.594, 9.587], ["Co", 7.558, 2.196, 9.587], ["Co", 7.643, 6.594, 9.587], ["Si", 2.247, 0.048, 9.545], ["Si", 2.332, 4.447, 9.545], ["Si", 6.647, 0.048, 9.545], ["Si", 6.732, 4.447, 9.545], ["Si", 0.91, 2.245, 8.727], ["Si", 0.995, 6.644, 8.727], ["Si", 5.31, 2.245, 8.727], ["Si", 5.395, 6.644, 8.727], ["Co", -0.003, 0.003, 8.678], ["Co", 0.082, 4.402, 8.678], ["Co", 4.397, 0.003, 8.678], ["Co", 4.482, 4.402, 8.678], ["Co", 2.22, 0.922, 7.409], ["Co", 2.305, 5.32, 7.409], ["Co", 6.62, 0.922, 7.409], ["Co", 6.705, 5.32, 7.409], ["Si", 3.131, 3.069, 7.367], ["Si", 3.216, 7.467, 7.367], ["Si", 7.531, 3.069, 7.367], ["Si", 7.616, 7.467, 7.367], ["Si", 0.068, 0.872, 6.549], ["Si", 0.153, 5.27, 6.549], ["Si", 4.468, 0.872, 6.549], ["Si", 4.553, 5.27, 6.549], ["Co", 0.981, 3.114, 6.5], ["Co", 1.066, 7.512, 6.5], ["Co", 5.381, 3.114, 6.5], ["Co", 5.466, 7.512, 6.5], ["Co", 3.181, 1.948, 29.016], ["Co", 3.266, 6.346, 29.016], ["Co", 7.581, 1.948, 29.016], ["Co", 7.666, 6.346, 29.016], ["Si", 2.438, 8.502, 29.065], ["Si", 2.353, 4.104, 29.065], ["Si", 6.838, 8.502, 29.065], ["Si", 6.753, 4.104, 29.065], ["Si", 5.331, 1.902, 29.882], ["Si", 5.416, 6.301, 29.882], ["Si", 0.931, 1.902, 29.882], ["Si", 1.016, 6.301, 29.882], ["Co", 4.59, 8.552, 29.924], ["Co", 4.505, 4.153, 29.924], ["Co", 0.19, 8.552, 29.924], ["Co", 0.105, 4.153, 29.924], ["Co", 2.367, 7.633, 31.194], ["Co", 2.282, 3.235, 31.194], ["Co", 6.767, 7.633, 31.194], ["Co", 6.682, 3.235, 31.194], ["Si", 3.11, 1.079, 31.243], ["Si", 3.195, 5.477, 31.243], ["Si", 7.51, 1.079, 31.243], ["Si", 7.595, 5.477, 31.243], ["Si", 4.617, 7.678, 32.06], ["Si", 4.532, 3.28, 32.06], ["Si", 0.217, 7.678, 32.06], ["Si", 0.132, 3.28, 32.06], ["Co", 5.358, 1.029, 32.102], ["Co", 5.443, 5.428, 32.102], ["Co", 0.958, 1.029, 32.102], ["Co", 1.043, 5.428, 32.102], ["Co", 2.249, 0.979, 16.052], ["Co", 2.326, 5.383, 16.051], ["Co", 6.653, 0.967, 16.044], ["Co", 6.723, 5.365, 16.043], ["Si", 3.115, 3.157, 16.064], ["Si", 3.203, 7.553, 16.06], ["Si", 7.518, 3.147, 16.057], ["Si", 7.599, 7.536, 16.059], ["Si", 0.05, 0.915, 15.48], ["Si", 0.124, 5.314, 15.488], ["Si", 4.447, 0.914, 15.483], ["Si", 4.524, 5.311, 15.484], ["Co", 0.96, 3.153, 15.209], ["Co", 1.044, 7.55, 15.208], ["Co", 5.358, 3.148, 15.21], ["Co", 5.444, 7.549, 15.205], ["Co", 3.183, 2.213, 13.936], ["Co", 3.268, 6.61, 13.933], ["Co", 7.583, 2.209, 13.932], ["Co", 7.668, 6.606, 13.93], ["Si", 2.251, 0.061, 13.93], ["Si", 2.335, 4.46, 13.93], ["Si", 6.652, 0.056, 13.926], ["Si", 6.734, 4.454, 13.926], ["Si", 0.925, 2.239, 13.121], ["Si", 1.01, 6.637, 13.12], ["Si", 5.323, 2.238, 13.12], ["Si", 5.409, 6.636, 13.119], ["Co", 8.786, -0.006, 13.053], ["Co", 8.869, 4.391, 13.054], ["Co", 4.385, -0.006, 13.054], ["Co", 4.469, 4.391, 13.054], ["Co", 2.224, 0.926, 11.773], ["Co", 2.309, 5.324, 11.773], ["Co", 6.624, 0.925, 11.772], ["Co", 6.709, 5.323, 11.772], ["Si", 3.133, 3.074, 11.73], ["Si", 3.219, 7.473, 11.729], ["Si", 7.534, 3.074, 11.729], ["Si", 7.619, 7.472, 11.728], ["Si", 0.073, 0.874, 10.926], ["Si", 0.157, 5.272, 10.926], ["Si", 4.472, 0.874, 10.926], ["Si", 4.557, 5.272, 10.926], ["Co", 0.988, 3.115, 10.868], ["Co", 1.073, 7.513, 10.867], ["Co", 5.388, 3.115, 10.868], ["Co", 5.473, 7.513, 10.867], ["C", 2.991, 3.22, 19.326], ["C", 5.348, 3.807, 19.303], ["C", 7.708, 4.396, 19.294], ["C", 1.264, 4.98, 19.307], ["C", 3.625, 5.565, 19.302], ["C", 5.979, 6.154, 19.297], ["C", 8.339, 6.741, 19.322], ["C", 1.895, 7.325, 19.322], ["C", 4.255, 7.91, 19.303], ["C", 6.611, 8.499, 19.326], ["C", 0.0, 0.29, 19.305], ["C", 2.357, 0.875, 19.283], ["C", 4.716, 1.461, 19.316], ["C", 7.073, 2.05, 19.304], ["C", 0.632, 2.635, 19.304], ["C", 3.359, 1.854, 19.305], ["C", 5.714, 2.442, 19.317], ["C", 8.075, 3.03, 19.296], ["C", 1.632, 3.614, 19.326], ["C", 3.992, 4.201, 19.313], ["C", 6.347, 4.789, 19.282], ["C", 8.707, 5.376, 19.311], ["C", 2.264, 5.959, 19.3], ["C", 4.623, 6.546, 19.299], ["C", 6.979, 7.134, 19.329], ["C", 0.537, 7.721, 19.319], ["C", 2.895, 8.304, 19.309], ["C", 5.082, 0.096, 19.313], ["C", 7.441, 0.684, 19.31], ["C", 0.999, 1.269, 19.287], ["Co", 2.391, 7.583, 22.559], ["Co", 2.314, 3.187, 22.557], ["Co", 6.794, 7.572, 22.561], ["Co", 6.711, 3.173, 22.572], ["Si", 3.083, 0.988, 22.551], ["Si", 3.172, 5.393, 22.546], ["Si", 7.484, 0.978, 22.552], ["Si", 7.572, 5.378, 22.554], ["Si", 4.593, 7.644, 23.132], ["Si", 4.512, 3.249, 23.148], ["Si", 0.194, 7.645, 23.139], ["Si", 0.115, 3.249, 23.149], ["Co", 5.328, 0.999, 23.393], ["Co", 5.415, 5.398, 23.394], ["Co", 0.928, 1.004, 23.392], ["Co", 1.016, 5.4, 23.394], ["Co", 3.197, 1.931, 24.672], ["Co", 3.284, 6.33, 24.672], ["Co", 7.599, 1.926, 24.674], ["Co", 7.684, 6.327, 24.674], ["Si", 2.439, 8.491, 24.682], ["Si", 2.356, 4.094, 24.683], ["Si", 6.838, 8.487, 24.683], ["Si", 6.756, 4.091, 24.687], ["Si", 5.34, 1.908, 25.492], ["Si", 5.425, 6.307, 25.492], ["Si", 0.94, 1.908, 25.493], ["Si", 1.025, 6.307, 25.492], ["Co", 4.578, 8.558, 25.547], ["Co", 4.495, 4.16, 25.547], ["Co", 0.179, 8.558, 25.547], ["Co", 0.096, 4.159, 25.548], ["Co", 2.366, 7.63, 26.829], ["Co", 2.281, 3.232, 26.829], ["Co", 6.766, 7.629, 26.83], ["Co", 6.68, 3.231, 26.83], ["Si", 3.107, 1.072, 26.88], ["Si", 3.192, 5.471, 26.88], ["Si", 7.507, 1.071, 26.881], ["Si", 7.592, 5.47, 26.881], ["Si", 4.618, 7.675, 27.683], ["Si", 4.533, 3.277, 27.684], ["Si", 0.218, 7.675, 27.683], ["Si", 0.134, 3.277, 27.684], ["Co", 5.356, 1.026, 27.735], ["Co", 5.442, 5.425, 27.734], ["Co", 0.957, 1.026, 27.735], ["Co", 1.042, 5.425, 27.735]]}, "run_times": ["r²SCAN+rVV10 relaxation of a bulk crystal, in our DFT code, 2 runs (4 to 8 atoms): 10 to 21 s each on 16 vCPUs (AMD EPYC).", "r²SCAN+rVV10 relaxation of the bulk crystals on their common plane lattice, in our DFT code (8 atoms): 136 s on 16 vCPUs (AMD EPYC).", "search for the stack's forms with the learned potentials PET-MAD-XS and PET-MAD, 4 runs (190 atoms): 1,840 to 2,709 s each on 16 vCPUs (AMD EPYC, Intel Xeon).", "r²SCAN+rVV10 relaxation of the stack, in our DFT code, which ended unfinished, 5 runs (190 atoms): 127 to 414 s each on one H200.", "r²SCAN+rVV10 relaxation of the stack, in our DFT code, 5 runs (190 atoms): 25 to 105 s each on one H200.", "r²SCAN+rVV10 single point, in our DFT code, 2 runs (190 atoms): 205 to 349 s each on one H200.", "r²SCAN+rVV10 relaxation of one of the parted halves, in our DFT code, 2 runs (80 atoms): 90 to 123 s each on 16 vCPUs (AMD EPYC).", "r²SCAN+rVV10 single point, in our DFT code, 2 runs (80 atoms): 3,617 to 6,706 s each on 16 vCPUs (AMD EPYC).", "r²SCAN+rVV10 relaxation of one of the parted halves, in our DFT code, 2 runs (80 to 110 atoms): 231 to 430 s each on 32 vCPUs (AMD EPYC, Intel Xeon).", "r²SCAN+rVV10 single point, in our DFT code, 4 runs (80 to 110 atoms): 85 to 194 s each on one H100.", "rev-vdW-DF2 relaxation of a bulk crystal, in our DFT code (8 atoms): 12 s on 16 vCPUs (AMD EPYC).", "rev-vdW-DF2 single point, in our DFT code, 2 runs (80 atoms): 498 to 1,398 s each on 32 vCPUs (AMD EPYC, Intel Xeon).", "vdW-DF-cx relaxation of a bulk crystal, in our DFT code (8 atoms): 11 s on 16 vCPUs (AMD EPYC).", "vdW-DF-cx single point, in our DFT code, 2 runs (80 atoms): 469 to 490 s each on 32 vCPUs (AMD EPYC).", "r²SCAN+rVV10 relaxation of one of the parted halves, in our DFT code, 4 runs (80 to 110 atoms): 21 to 71 s each on one H100.", "rev-vdW-DF2 single point, in our DFT code, 3 runs (110 to 190 atoms): 40 to 120 s each on one H100.", "vdW-DF-cx single point, in our DFT code, 3 runs (110 to 190 atoms): 53 to 162 s each on one H100.", "r²SCAN+rVV10 single point, in our DFT code, 2 runs (80 to 110 atoms): 835 to 3,472 s each on 32 vCPUs (AMD EPYC).", "r²SCAN transmission in our DFT code, 4 runs (366 atoms): 365 to 6,889 s each on one H100.", "PBEsol transmission in our DFT code, 2 runs (366 atoms): 484 to 4,938 s each on one H100.", "LDA transmission in our DFT code (366 atoms): 715 s on one H100.", "transmission in our DFT code, with no result as it passed its time limit: 7,204 s on one H100.", "LDA transmission in our DFT code, in which at least one calculation stopped for want of memory: 328 s on 32 vCPUs (Intel Xeon)."]}